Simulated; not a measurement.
{"formula": "Nb2VRu", "space_group": "P4/mmm", "property": "orbital make-up of the electronic states", "method": {"name": "r²SCAN, with Löwdin's projections of the states", "program": "our DFT code", "known_error": "In our tests on 61 crystals, our DFT code and VASP agreed within 0.05 eV on a centre and 1 point on a share nine times in ten, but another choice of orbitals often changes a share by 10 to 60% of itself, and typically moves a centre by 0.1 eV, or by 0.3 for an early metal's d and 0.7 for a metal's p."}, "notes": ["Our DFT code projects the states on free atoms' orbitals, made orthogonal by Löwdin's method, and our own script averages over energy, so counts and shares are approximate.", "A shell's centre is the mean energy of the middle 80% of its filled states, over all its element's atoms, and its marks are the means around their 10% and 90% points. Its count includes its share of the bonds, so a formally empty shell has one too.", "Energies are from the Fermi level, and states are counted down to −12 eV, or −17 for Nb 4d and V 3d. A shell may have gaps between its marks, so its centre is a mean and needn't be a level. Weight in a distant band can pull a mark far out, and the centre too.", "Densities of states are of both spins, and are converged to about 5%, except beside narrow peaks and in dips. Those at the Fermi level are averaged over about 0.1 eV, so beside a steep edge they take in its tail.", "The rest of the states lies in shells that aren't named, such as most elements' outer s, or in no orbital, as between the atoms. Most metals' empty p shells aren't projected on, so their neighbours' counts and shares take in part of that weight."], "values": {"filled_shells": {"Nb 4d": {"electrons_per_atom": 4.2, "centre_eV": -2.47, "lower_mark_eV": -4.4, "upper_mark_eV": -0.6}, "V 3d": {"electrons_per_atom": 3.9, "centre_eV": -1.37, "lower_mark_eV": -3.4, "upper_mark_eV": -0.3}, "Ru 4d": {"electrons_per_atom": 7.2, "centre_eV": -3.23, "lower_mark_eV": -4.5, "upper_mark_eV": -1.5}}, "states_at_the_fermi_level_per_eV_per_atom": 0.55, "mean_states_per_eV_per_atom_in_ranges_from_the_fermi_level": {"−1.5 to 0 eV": 1.0, "−0.3 to 0 eV": 0.6, "0 to 0.3 eV": 0.63, "0 to 1.5 eV": 0.97}, "shares_at_the_fermi_level_percent": {"V 3d": 42, "Nb 4d": 31, "Ru 4d": 14, "the rest": 14}, "states_at_the_fermi_level_per_eV_per_atom_of_its_element": {"Nb 4d": 0.34, "V 3d": 0.91, "Ru 4d": 0.3}}, "structure": {"cell": {"a": 4.458, "c": 3.144}, "sites": [["Nb", "2e", 0, 0.5, 0.5], ["V", "1a", 0, 0, 0], ["Ru", "1c", 0.5, 0.5, 0]], "relaxed_in": "r²SCAN", "starting_structure": "a calculated one from the Alexandria database"}, "ground_state": {"method": "r²SCAN", "program": "our DFT code", "energy_above_hull_meV_per_atom": 27, "magnetic_order": "none"}, "notes_on_the_results": {"notes": ["Within 1.5 eV of the Fermi level the density of states, per eV and atom and averaged over about 0.1 eV, is highest (1.62) at +1.45 eV. Within 1.5 eV of the Fermi level it is lowest (0.54) at +0.45 eV."]}, "run_times": {"this_property": ["Our DFT code, r²SCAN single point with density of states (4 atoms, 704 k-points, 4,725-point k-mesh for the density of states): 20 s on 4 vCPUs (AMD EPYC)."]}}